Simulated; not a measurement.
{"formula": "CaMg4V3O12", "space_group": "Cc", "property": "orbital make-up of the electronic states", "method": {"name": "r²SCAN+U (U = 1 eV on V), with Löwdin's projections of the states", "program": "our DFT code", "known_error": "In our tests on eleven compounds of Cr to Ni, VASP's U, which acts on other orbitals than our DFT code's, gave the d states 1 to 9 points more of the valence edge, in one made the lowest empty state another band's, and moved the d states' centre up by up to 0.4 eV and the anion's p down by up to 0.6 in the five where those were compared, while another choice of orbitals often changes a share by 10 to 60% of itself."}, "notes": ["Our DFT code projects the states on free atoms' orbitals, made orthogonal by Löwdin's method, and our own script averages over energy, so counts and shares are approximate.", "A shell's centre is the mean energy of the middle 80% of its filled states, over all its element's atoms, and its marks are the means around their 10% and 90% points. Its count includes its share of the bonds, so a formally empty shell has one too.", "What a shell has below the lowest energy that is counted, as in the 2s bands of N, O and F, is left out, so its count can be short.", "Energies are from the valence-band top, and states are counted down to −12 eV. A shell may have gaps between its marks, so its centre is a mean and needn't be a level. Weight in a distant band can pull a mark far out, and the centre too.", "The U lowers the filled states of the shell that it acts on and raises the empty ones, so these figures depend on its size.", "The shares of the highest filled and the lowest empty state are means over any states that are degenerate with them. Those within 0.3 eV can differ, since a flatter band nearby can outweigh that state.", "The rest of the states lies in shells that aren't named, such as most elements' outer s, or in no orbital, as between the atoms. Most metals' empty p shells aren't projected on, so their neighbours' counts and shares take in part of that weight.", "The empty d shell of Ca is projected on for the shares, and not for the counts.", "The d shell of Ca is wide enough to take in part of the neighbours' states, so its weight in the filled states can be too high.", "The remaining notes are on the crystal's structure and ground state.", "r²SCAN+U can choose the wrong magnetic order, or give one to a crystal that really has none.", "A U can give moments to a compound with one d electron that really has none, as it does the metal SrVO₃, and VO₂, whose ions really pair."], "caution": "The crystal's structure or ground state is in some doubt; see the notes after the results.", "values": {"filled_shells": {"V 3d": {"electrons_per_atom": 2.9, "centre_eV": -5.1, "lower_mark_eV": -6.4, "upper_mark_eV": -2.2}, "O 2p": {"electrons_per_atom": 5.1, "centre_eV": -4.25, "lower_mark_eV": -6.1, "upper_mark_eV": -2.6}}, "shares_within_0.3_eV_of_the_valence_band_top_percent": {"V 3d": 69, "O 2p": 27, "the rest": 3}, "shares_within_0.3_eV_of_the_conduction_band_bottom_percent": {"V 3d": 72, "O 2p": 24, "Ca 3d": 1, "the rest": 4}, "shares_of_the_highest_filled_state_percent": {"V 3d": 67, "O 2p": 29, "the rest": 3}, "shares_of_the_lowest_empty_state_percent": {"V 3d": 73, "O 2p": 22, "Ca 3d": 1, "the rest": 4}, "other_spins_edge_below_the_valence_band_top_eV": 2.21, "other_spins_edge_above_the_conduction_band_bottom_eV": 0.02, "top_and_bottom_have_opposite_spins": false}, "structure": {"cell": {"a": 9.75, "b": 9.747, "c": 10.698, "beta": 116.22}, "sites": [["Ca", "4a", 0.0005, 0.131, 0.0004], ["Mg", "4a", 0.125, 0.3741, 0.2544], ["Mg", "4a", 0.1266, 0.131, 0.747], ["Mg", "4a", 0.2176, 0.3686, 0.9547], ["Mg", "4a", 0.2711, 0.1269, 0.5462], ["V", "4a", 0.3319, 0.1633, 0.2504], ["V", "4a", 0.4189, 0.4237, 0.75], ["V", "4a", 0.4948, 0.1213, 1.0005], ["O", "4a", 0.0202, 0.2667, 0.816], ["O", "4a", 0.0676, 0.4618, 0.4017], ["O", "4a", 0.0897, 0.0218, 0.3791], ["O", "4a", 0.1213, 0.2517, 0.59], ["O", "4a", 0.1974, 0.2803, 0.1197], ["O", "4a", 0.2288, 0.0086, 0.1775], ["O", "4a", 0.2859, 0.2324, 0.3873], ["O", "4a", 0.2899, 0.4696, 0.8126], ["O", "4a", 0.3216, 0.1986, 0.9086], ["O", "4a", 0.4043, 0.4733, 0.1145], ["O", "4a", 0.4399, 0.2625, 0.6946], ["O", "4a", 0.4664, 0.001, 0.6014]], "relaxed_in": "r²SCAN+U (U = 1 eV on V)", "starting_structure": "a guess, made by putting other elements into another crystal's structure, and relaxing or resizing it with learned potentials"}, "ground_state": {"method": "r²SCAN+U", "program": "our DFT code", "energy_above_hull_meV_per_atom": 4, "magnetic_order": "ferromagnetic", "kind_of_order_is_decided_in_this_method": false}, "notes_on_the_results": {"notes": ["The remaining notes are on the crystal's structure and ground state.", "The magnetic order is undecided, since the lowest states are too close to rank with confidence.", "The electrons with a U may settle in several states, and this is the lowest that a search found in this cell."]}, "run_times": {"this_property": ["Our DFT code, r²SCAN+U single point with density of states, 2 runs (40 atoms, 48 k-points, 486-point k-mesh for the density of states, spin-polarised): 16 to 18 min each on 16 vCPUs (AMD EPYC).", "Of these, the runs added for the analysis of the shells (methods run: r²SCAN+U) used 4.8 vCPU-hours.", "Of these, the runs added for the analysis of the band edges (methods run: r²SCAN+U) used 4.3 vCPU-hours.", "A calculation may also rest on runs that weren't added for it."]}}